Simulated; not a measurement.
{"series": "Core levels after a step on α-cristobalite SiO₂(101) with 4.9 single silanols per nm²: a precursor of Si binds at O–H and loses NMe₂ as HNMe₂", "what_changes": "the rest of the precursor", "about": "These values are gathered from the members' own records, and the series may have further members that aren't given here. A pair of members is compared in the methods that have both. The methods disagree on it if two put it in opposite orders, each by more than any stated margin, and it's otherwise too close to tell if one is within that margin. Signs are counted likewise. A percentage is null where the mean size is within the margin. Agreement between methods doesn't show that they're right.", "quantities": [{"quantity": "Si 2p3/2 binding energy from the clean face's vacuum level, in eV", "methods_and_checks": ["Plane-wave PAW DFT in VASP 6.6.1, as the difference of total energies with and without a core hole, corrected on a surface for the hole's periodic images. Each functional takes the same structure, which r²SCAN+rVV10 in our DFT code relaxed, mostly from a learned potential's proposal. Each element's binding energies are tied to one measured line, so the functionals' agreement on their size shows little, and it's their changes between members that test them. The runs have a frozen core, and on our test molecules r²SCAN's 2p shifts of Al, Si, P and S were on average 6 to 7% larger than all-electron PySCF's, by up to 0.6 eV, and some metals' were off by as large a share or more. A small shift whose initial- and final-state parts nearly cancel can be off by a larger one. A member with unlike atoms of an element gives the sort that its note names. Unless the quantity names an element, that atom can be of another element from one member to the next, as the one that binds comes first. Outside metals each face has its own zero, its vacuum level, so a change of binding energy between faces includes that of their potentials, and spectra wouldn't show it as it stands. Members can differ in their site and coverage, and their own records have the known errors."], "members": [{"member": "SiH(NMe₂)₃", "note": "2p3/2 of Si in C4H13N2Si, bonded to H and 2 N, and to O of the surface; its sort is unchecked against measurements", "r²SCAN": 107.3, "HSE06": 107.34, "PBEsol": 107.17}, {"member": "SiMe₂(NMe₂)₂", "note": "2p3/2 of Si in C4H12NSi, bonded to N and 2 C, and to O of the surface; its sort is unchecked against measurements", "r²SCAN": 107.03, "HSE06": 107.07, "PBEsol": 106.95}], "agreement": {"margin": 0.1, "all methods": {"on_each_member's_sign": {"agree": 2, "disagree": 0}, "on_each_pair's_order": {"agree": 1, "disagree": 0}}, "HSE06 against r²SCAN": {"on_each_member's_sign": {"agree": 2, "disagree": 0}, "on_each_pair's_order": {"agree": 1, "disagree": 0}, "mean_difference": 0.04, "mean_absolute_difference_as_percent_of_the_mean_size": 0.0, "mean_absolute_difference_in_changes_between_members_as_percent_of_their_mean_size": 0.0}, "PBEsol against r²SCAN": {"on_each_member's_sign": {"agree": 2, "disagree": 0}, "on_each_pair's_order": {"agree": 1, "disagree": 0}, "mean_difference": -0.105, "mean_absolute_difference_as_percent_of_the_mean_size": 0.1, "mean_absolute_difference_in_changes_between_members_as_percent_of_their_mean_size": 18.5}}}, {"quantity": "N 1s binding energy from the clean face's vacuum level, in eV", "methods_and_checks": ["Plane-wave PAW DFT in VASP 6.6.1, as the difference of total energies with and without a core hole, corrected on a surface for the hole's periodic images. Each functional takes the same structure, which r²SCAN+rVV10 in our DFT code relaxed, mostly from a learned potential's proposal. Each element's binding energies are tied to one measured line, so the functionals' agreement on their size shows little, and it's their changes between members that test them. The runs have a frozen core, and on our test molecules r²SCAN's 2p shifts of Al, Si, P and S were on average 6 to 7% larger than all-electron PySCF's, by up to 0.6 eV, and some metals' were off by as large a share or more. A small shift whose initial- and final-state parts nearly cancel can be off by a larger one. A member with unlike atoms of an element gives the sort that its note names. Unless the quantity names an element, that atom can be of another element from one member to the next, as the one that binds comes first. Outside metals each face has its own zero, its vacuum level, so a change of binding energy between faces includes that of their potentials, and spectra wouldn't show it as it stands. Members can differ in their site and coverage, and their own records have the known errors."], "members": [{"member": "SiH(NMe₂)₃", "note": "1s of N in C4H13N2Si, bonded to 2 C and Si; the mean of 1 at 404.25 and 1 at 404.49 in r²SCAN; its sort is unchecked against measurements", "r²SCAN": 404.37, "HSE06": 404.42, "PBEsol": 404.5}, {"member": "SiMe₂(NMe₂)₂", "note": "1s of N in C4H12NSi, bonded to 2 C and Si; its sort is unchecked against measurements", "r²SCAN": 404.57, "HSE06": 404.61, "PBEsol": 404.71}], "agreement": {"margin": 0.1, "all methods": {"on_each_member's_sign": {"agree": 2, "disagree": 0}, "on_each_pair's_order": {"agree": 1, "disagree": 0}}, "HSE06 against r²SCAN": {"on_each_member's_sign": {"agree": 2, "disagree": 0}, "on_each_pair's_order": {"agree": 1, "disagree": 0}, "mean_difference": 0.045, "mean_absolute_difference_as_percent_of_the_mean_size": 0.0, "mean_absolute_difference_in_changes_between_members_as_percent_of_their_mean_size": 5.0}, "PBEsol against r²SCAN": {"on_each_member's_sign": {"agree": 2, "disagree": 0}, "on_each_pair's_order": {"agree": 1, "disagree": 0}, "mean_difference": 0.135, "mean_absolute_difference_as_percent_of_the_mean_size": 0.0, "mean_absolute_difference_in_changes_between_members_as_percent_of_their_mean_size": 5.0}}}, {"quantity": "C 1s binding energy from the clean face's vacuum level, in eV", "methods_and_checks": ["Plane-wave PAW DFT in VASP 6.6.1, as the difference of total energies with and without a core hole, corrected on a surface for the hole's periodic images. Each functional takes the same structure, which r²SCAN+rVV10 in our DFT code relaxed, mostly from a learned potential's proposal. Each element's binding energies are tied to one measured line, so the functionals' agreement on their size shows little, and it's their changes between members that test them. The runs have a frozen core, and on our test molecules r²SCAN's 2p shifts of Al, Si, P and S were on average 6 to 7% larger than all-electron PySCF's, by up to 0.6 eV, and some metals' were off by as large a share or more. A small shift whose initial- and final-state parts nearly cancel can be off by a larger one. A member with unlike atoms of an element gives the sort that its note names. Unless the quantity names an element, that atom can be of another element from one member to the next, as the one that binds comes first. Outside metals each face has its own zero, its vacuum level, so a change of binding energy between faces includes that of their potentials, and spectra wouldn't show it as it stands. Members can differ in their site and coverage, and their own records have the known errors."], "members": [{"member": "SiH(NMe₂)₃", "note": "1s of C in C4H13N2Si, bonded to 3 H and N; its sort is unchecked against measurements", "r²SCAN": 291.21, "HSE06": 291.23, "PBEsol": 291.15}, {"member": "SiMe₂(NMe₂)₂", "note": "1s of C in C4H12NSi, bonded to 3 H and N; its sort is unchecked against measurements", "r²SCAN": 291.25, "HSE06": 291.28, "PBEsol": 291.21}], "agreement": {"margin": 0.1, "all methods": {"on_each_member's_sign": {"agree": 2, "disagree": 0}, "on_each_pair's_order": {"agree": 0, "disagree": 0, "too_close_to_tell": 1}}, "HSE06 against r²SCAN": {"on_each_member's_sign": {"agree": 2, "disagree": 0}, "on_each_pair's_order": {"agree": 0, "disagree": 0, "too_close_to_tell": 1}, "mean_difference": 0.025, "mean_absolute_difference_as_percent_of_the_mean_size": 0.0, "mean_absolute_difference_in_changes_between_members_as_percent_of_their_mean_size": null}, "PBEsol against r²SCAN": {"on_each_member's_sign": {"agree": 2, "disagree": 0}, "on_each_pair's_order": {"agree": 0, "disagree": 0, "too_close_to_tell": 1}, "mean_difference": -0.05, "mean_absolute_difference_as_percent_of_the_mean_size": 0.0, "mean_absolute_difference_in_changes_between_members_as_percent_of_their_mean_size": null}}}, {"quantity": "shift from the substrate's own line, of a surface atom that the species has changed, in eV", "methods_and_checks": ["Plane-wave PAW DFT in VASP 6.6.1, as the difference of total energies with and without a core hole, corrected on a surface for the hole's periodic images. Each functional takes the same structure, which r²SCAN+rVV10 in our DFT code relaxed, mostly from a learned potential's proposal. Each element's binding energies are tied to one measured line, so the functionals' agreement on their size shows little, and it's their changes between members that test them. The runs have a frozen core, and on our test molecules r²SCAN's 2p shifts of Al, Si, P and S were on average 6 to 7% larger than all-electron PySCF's, by up to 0.6 eV, and some metals' were off by as large a share or more. A small shift whose initial- and final-state parts nearly cancel can be off by a larger one. A member with unlike atoms of an element gives the sort that its note names. Unless the quantity names an element, that atom can be of another element from one member to the next, as the one that binds comes first. Outside metals each face has its own zero, its vacuum level, so a change of binding energy between faces includes that of their potentials, and spectra wouldn't show it as it stands. Members can differ in their site and coverage, and their own records have the known errors."], "members": [{"member": "SiH(NMe₂)₃", "note": "1s of surface O bonded to Si, and to Si of the species; its sort is unchecked against measurements", "r²SCAN": -0.15, "HSE06": -0.18, "PBEsol": -0.12}, {"member": "SiMe₂(NMe₂)₂", "note": "1s of surface O bonded to Si, and to Si of the species; its sort is unchecked against measurements", "r²SCAN": -0.29, "HSE06": -0.32, "PBEsol": -0.26}], "agreement": {"margin": 0.1, "all methods": {"on_each_member's_sign": {"agree": 2, "disagree": 0}, "on_each_pair's_order": {"agree": 1, "disagree": 0}}, "HSE06 against r²SCAN": {"on_each_member's_sign": {"agree": 2, "disagree": 0}, "on_each_pair's_order": {"agree": 1, "disagree": 0}, "mean_difference": -0.03, "mean_absolute_difference_as_percent_of_the_mean_size": 13.6, "mean_absolute_difference_in_changes_between_members_as_percent_of_their_mean_size": 0.0}, "PBEsol against r²SCAN": {"on_each_member's_sign": {"agree": 2, "disagree": 0}, "on_each_pair's_order": {"agree": 1, "disagree": 0}, "mean_difference": 0.03, "mean_absolute_difference_as_percent_of_the_mean_size": 13.6, "mean_absolute_difference_in_changes_between_members_as_percent_of_their_mean_size": 0.0}}}]}